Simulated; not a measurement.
{"formula": "VFeCo", "space_group": "I4mm", "property": "relaxed structure and formation energy", "method": {"name": "r²SCAN", "program": "dft", "known_error": "On magnetic metals in our tests, it missed measured formation enthalpies by 0.08 eV per atom and volumes by 2% on average. Its competing phases and elements may have used any of our builds. Put on one zero, their energies agreed within 0.13 meV per atom in nine of ten, but about one magnetic run in fifty ended in another state."}, "notes": ["A learned potential took the relaxation's first steps, and DFT finished it. No distortion of lower symmetry was looked for, except any that an order of spins or orbitals brings, so the crystal may be unstable against one.", "The hull is built from a list of measured and predicted phases of these elements, in the same method. Most of those were relaxed by a learned potential and then loosely by DFT, which in a few left the potential's cell as it was.", "In our tests the cohesive energies of 22 transition metals missed by 0.4 eV per atom on average, and a compound carries its elements' errors in proportion.", "The states at the Fermi level are averaged over about 0.1 eV.", "The formation energy is relative to bcc V, ferromagnetic bcc Fe and ferromagnetic fcc Co (lower in r²SCAN than its usual form).", "Our list of phases has no other structure of this formula, so none was compared.", "r²SCAN puts the magnetic metals Cr, Fe and Co too low in energy beside many of their compounds, so one that has been made can seem unstable, most of all where that element is among its competing phases. In our tests, the formation energies of CoSb, Co₂P, Zr₂Co, HfCo₂, FeGe, FeSi and Cr₃Si lay about 0.1 to 0.2 eV per atom above measured ones, but those of Pt's alloys with Cr or Fe (CrPt₃, FePt, FePt₃ and Fe₃Pt) lay about as far below.", "r²SCAN can give a metal moments that are too large, or that the real one lacks, and can choose the wrong order."], "values": {"formation_energy_eV_per_atom": -0.101, "energy_above_hull_meV_per_atom": 83, "cohesive_energy_eV_per_atom": 4.79, "band_gap_eV": 0.0, "states_at_fermi_level_per_eV_per_atom": 0.77, "unenhanced_sommerfeld_coefficient_mJ_per_K2_per_mol_of_atoms": 1.82, "density_g_per_cm3": 7.64, "volume_Å3_per_atom": 12.01, "magnetic_order": "ferrimagnetic", "kind_of_order_is_decided_in_this_method": true, "net_moment_μB_per_formula_unit": 2.91, "dimensions_of_bonding": 3, "is_polar": true, "nearest_neighbours_Å": {"Fe–Co": 2.48, "V–Fe": 2.5}, "neighbours": {"V": "5 Fe (4 at 2.50 and 1 at 2.80 Å), 5 Co (4 at 2.51 and 1 at 2.78 Å) and 4 V at 2.93 Å", "Fe": "5 Co (4 at 2.48 and 1 at 2.84 Å), 5 V (4 at 2.50 and 1 at 2.80 Å) and 4 Fe at 2.93 Å", "Co": "5 Fe (4 at 2.48 and 1 at 2.84 Å), 5 V (4 at 2.51 and 1 at 2.78 Å) and 4 Co at 2.93 Å"}, "lowest_mixture_of_other_formulas": [{"formula": "FeCo", "space_group": "Pm-3m", "share_of_atoms": 0.476, "formation_energy_eV_per_atom": -0.219, "structure_is_from": "the Materials Project"}, {"formula": "V3Co", "space_group": "Pm-3n", "share_of_atoms": 0.381, "formation_energy_eV_per_atom": -0.16, "structure_is_from": "the Materials Project"}, {"formula": "VFe2", "space_group": "I4/mmm", "share_of_atoms": 0.143, "formation_energy_eV_per_atom": -0.127, "structure_is_by_analogy": true}], "energy_above_that_mixture_meV_per_atom": 83}, "structure": {"cell": {"a": 2.926, "c": 8.419}, "sites": [["V", "2a", 0, 0, 0], ["Fe", "2a", 0, 0, 0.3328], ["Co", "2a", 0, 0, 0.6697]], "relaxed_in": "r²SCAN", "before_relaxation": {"source": "a calculated one from the Alexandria database", "space_group": "I4mm", "cell": {"a": 2.924, "c": 8.276}, "sites": [["V", "2a", 0, 0, 0], ["Fe", "2a", 0, 0, 0.3391], ["Co", "2a", 0, 0, 0.6681]]}}, "run_times": {"relaxation_and_ground_state": ["The learned potential PET-OMat, first guess at the structure, which DFT may not use (3 atoms): 7 s on 4 vCPUs (AMD EPYC).", "r²SCAN single point (3 atoms, 243 k-points, spin-polarised): 18 s on 4 vCPUs (Intel Xeon).", "r²SCAN relaxation, 2 runs (spin-polarised, 6 steps): 18 s (3 atoms, 972 k-points) and 32 s (6 atoms, 486 k-points) on 4 vCPUs (Intel Xeon).", "r²SCAN relaxation, 3 runs (spin-polarised, 6 steps): from 19 s (6 atoms, 640 k-points) to 42 s (3 atoms, 6,561 k-points) on 16 vCPUs (Intel Xeon), summing to 84 s.", "r²SCAN single point, 18 runs (light settings): from 9 s (3 atoms, 1,176 k-points, spin-polarised) to 24 s (6 atoms, 588 k-points, spin-polarised) on 4 vCPUs (Intel Xeon), summing to 5.2 min.", "r²SCAN single point (6 atoms, 3,200 k-points, spin-polarised): 16 s on 16 vCPUs (Intel Xeon).", "r²SCAN single point with band energies (3 atoms, 6,400 k-points, bands at 545 k-points, spin-polarised): 12 s on 16 vCPUs (AMD EPYC).", "Together these used 56 vCPU-minutes."]}}